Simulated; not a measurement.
{"formula": "La8RhIr4", "space_group": "R-3m", "property": "plasma frequency and Fermi velocity", "method": {"name": "r²SCAN", "program": "The DFT code and BoltzTraP2 26.3.1", "known_error": "In our tests on 28 metals, its plasma frequencies missed the measured ones by 13% in the median and were mostly too high, most of all in the magnets Fe and FeSn, at 1.7 and 2.6 times the measured."}, "notes": ["BoltzTraP2 interpolated the bands from 1024 irreducible k-points. The sums over the Fermi surface are at 300 K, without spin–orbit coupling. The plasma frequency is Drude's, unscreened. All electrons are taken to have one mean free path λ, which isn't calculated. Correlations that make electrons heavier are left out.", "These are the figures of the magnetic order that is given, and can change much with that order."], "caution": "The crystal's structure or ground state is in some doubt; see the notes after the results.", "structure": {"cell": {"a": 8.453, "c": 19.836}, "sites": [["La", "6c", 0, 0, 0.2412], ["La", "18h", 0.1628, 0.8372, 0.088], ["Rh", "3a", 0, 0, 0], ["Ir", "3b", 0, 0, 0.5], ["Ir", "9d", 0.5, 0, 0.5]], "relaxed_in": "r²SCAN", "starting_structure": "a calculated one from the Alexandria database"}, "values": {"plasma_frequency_eV": 2.79, "rms_fermi_velocity_1e5_m_per_s": 3.67, "resistivity_times_mean_free_path_1e-16_ohm_m2": 25.1, "lowest_plasma_frequency_eV": 2.55, "highest_plasma_frequency_eV": 2.91, "resistivity_times_mean_free_path_along_best_axis_1e-16_ohm_m2": 23.8, "resistivity_times_mean_free_path_along_worst_axis_1e-16_ohm_m2": 28.0, "spin_polarisation_of_current_percent": 32}, "ground_state": {"method": "r²SCAN", "program": "dft", "energy_above_hull_meV_per_atom": 32, "magnetic_order": "ferromagnetic", "kind_of_order_is_decided_in_this_method": false}, "notes_on_the_results": {"notes": ["The plasma frequency is 2.91 eV in the ab plane and 2.55 along c, with a root mean square of 2.79.", "The resistivity times λ is 23.8 × 10⁻¹⁶ Ω m² in the ab plane and 28.0 along c, with a harmonic mean of 25.1.", "The mean plasma frequency is 2.27 eV for the majority spin and 1.63 eV for the minority spin, which add in squares. In these sums the two spins have 0.40 and 0.30 states per eV and atom, with root-mean-square velocities of 3.95 and 3.25 × 10⁵ m/s. With one relaxation time, the current's spin polarisation is 32%, in favour of the majority spin.", "The remaining notes are on the crystal's structure and ground state.", "The magnetic order is undecided, since no order with opposed spins was tried. DFT often gives a metal weak moments that the real one lacks, so this one's may not be real."]}, "run_times": {"this_property": ["r²SCAN single point with band energies, 10 runs (13 atoms, 6×6×6 k-mesh, spin-polarised): from 45 s (bands at 146 k-points) to 2.0 min (bands at 417 k-points) on 16 vCPUs (AMD EPYC), summing to 14 min.", "BoltzTraP2, band interpolation and Boltzmann transport, 5 runs (13 atoms): from 4 s (14 bands, 32 irreducible k-points) to 14 s (16 bands, 1,024 irreducible k-points) on 4 vCPUs, summing to 35 s.", "Together these used 3.9 vCPU-hours."]}}